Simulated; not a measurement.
{"material": "amorphous Fe₄₆B₃₁Co₁₃Ti₁₀", "nominal_atomic_percent": {"B": 31.0, "Co": 13.0, "Fe": 46.0, "Ti": 10.0}, "how_its_cells_were_made": "The learned potential PET-OMat-S 1.0 cooled 4 melts of about 100 atoms (starting temperature 2600 to 3000 K) at 71 to 84 K/ps, with its pressure corrected to DFT's, to 45% of their starting temperature, and then to 300 K in a few ps. VASP, in r²SCAN at one k-point, with collinear spin from a ferromagnetic start, then relaxed each glass's atoms and volume at 0 K. So fast a quench leaves more disorder than a real glass has, and the composition may really crystallise or unmix.", "cell": "Number 2 of 4. One cell's values scatter about the glass's.", "atoms_in_the_cell": {"B": 31, "Co": 13, "Fe": 46, "Ti": 10}, "structure": {"method": "A learned potential's quench, relaxed in r²SCAN by VASP.", "cubic_cell_side_angstrom": 9.993, "positions_angstrom": {"B": [[9.74, 6.47, 0.89], [2.85, 2.89, 4.26], [3.78, 8.6, 6.96], [0.83, 7.34, 6.63], [7.49, 0.69, 2.19], [5.98, 7.96, 3.37], [8.97, 1.18, 9.95], [5.59, 0.33, 5.66], [5.93, 5.5, 1.43], [3.53, 7.52, 1.12], [7.07, 5.94, 6.55], [1.84, 1.41, 4.18], [4.58, 4.43, 2.13], [8.68, 3.92, 2.67], [6.42, 1.98, 2.67], [4.26, 2.68, 5.2], [4.28, 5.87, 5.67], [6.19, 8.02, 8.93], [1.72, 3.5, 8.99], [7.29, 3.69, 9.27], [2.71, 8.0, 4.23], [7.48, 6.87, 7.93], [4.12, 5.74, 7.54], [0.42, 4.53, 8.37], [2.83, 2.37, 8.19], [1.23, 0.45, 7.21], [9.92, 5.68, 4.6], [5.15, 9.4, 9.6], [5.72, 3.26, 8.67], [1.27, 9.34, 1.33], [0.35, 1.34, 3.35]], "Co": [[1.62, 7.53, 0.24], [9.74, 8.98, 6.44], [5.35, 0.55, 1.47], [9.84, 8.01, 2.09], [2.79, 6.97, 6.43], [1.01, 4.92, 0.39], [3.98, 8.8, 2.76], [1.5, 9.5, 3.38], [9.31, 3.07, 9.23], [1.61, 8.55, 8.12], [8.77, 6.81, 6.0], [2.21, 9.26, 5.79], [9.54, 0.49, 1.76]], "Fe": [[2.03, 7.02, 2.44], [0.72, 2.72, 7.28], [8.33, 4.75, 7.74], [2.18, 5.82, 8.48], [4.51, 6.41, 2.87], [2.47, 4.32, 2.55], [7.84, 2.44, 1.16], [4.46, 4.43, 4.24], [2.97, 3.07, 0.63], [2.28, 5.7, 4.46], [8.22, 4.86, 0.76], [0.18, 5.36, 2.65], [4.53, 1.55, 9.49], [2.5, 1.71, 6.09], [8.37, 2.04, 3.65], [3.92, 4.07, 8.72], [6.24, 2.28, 4.85], [4.6, 8.29, 5.03], [6.22, 0.05, 3.72], [7.84, 7.22, 0.12], [7.46, 8.7, 2.1], [5.69, 3.41, 0.71], [6.59, 4.09, 2.9], [7.24, 9.84, 0.01], [3.94, 7.67, 8.91], [9.61, 9.0, 9.88], [9.36, 0.75, 7.98], [3.85, 0.67, 4.36], [4.46, 2.46, 2.84], [7.01, 8.31, 5.44], [3.23, 0.24, 7.99], [0.28, 2.89, 1.6], [2.42, 1.18, 2.06], [0.17, 1.04, 5.46], [0.59, 5.21, 6.45], [3.71, 5.58, 0.61], [5.44, 7.15, 7.01], [5.58, 9.59, 7.57], [6.12, 6.21, 4.72], [5.55, 7.73, 1.01], [8.53, 2.66, 6.38], [3.25, 9.45, 0.49], [7.91, 8.82, 7.85], [4.77, 1.92, 7.06], [7.66, 0.56, 5.94], [0.65, 7.51, 4.53]], "Ti": [[5.96, 5.64, 9.11], [8.04, 4.51, 4.93], [1.35, 1.12, 9.61], [0.61, 3.4, 4.39], [9.73, 6.74, 8.56], [8.9, 9.41, 3.98], [2.88, 4.12, 6.44], [7.87, 6.47, 2.89], [7.16, 1.67, 8.31], [5.73, 4.18, 6.57]]}}, "density": {"method": "The volume that VASP's r²SCAN gave after the learned potential's quench.", "known_error": "Against 31 measured amorphous metals it was 3% high on average, and its root-mean-square error in a change was 9%.", "g_per_cm3": 6.9}}